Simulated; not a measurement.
{"formula": "BaZrO3", "space_group": "Imma", "property": "relaxed structure and formation energy", "method": {"name": "r²SCAN", "program": "dft", "known_error": "On oxides and halides in our tests, it missed measured formation enthalpies by 0.07 eV per atom and volumes by 1% on average. Its competing phases and elements may have used one too. Put on one zero, their energies agreed within 0.13 meV per atom in nine of ten, but about one magnetic run in fifty ended in another state."}, "notes": ["A learned potential took the relaxation's first steps, and DFT finished it. No distortion of lower symmetry was looked for, except any that an order of spins or orbitals brings, so the crystal may be unstable against one.", "The hull is built from a list of measured and predicted phases of these elements, in the same method. Most of those were relaxed by a learned potential and then loosely by DFT, which in a few left the potential's cell as it was.", "In our tests the cohesive energies of 22 transition metals missed by 0.4 eV per atom on average, and a compound carries its elements' errors in proportion.", "A label such as O1 counts that element's sites, in the structure's order.", "The formation energy is relative to bcc Ba, ω-Zr (lower in r²SCAN than its usual form) and O₂ molecules.", "The gap in r²SCAN is typically 20 to 30% too narrow, by our tests."], "structure": {"cell": {"a": 5.946, "b": 8.408, "c": 5.947}, "sites": [["Ba", "4e", 0, 0.25, 0.5], ["Zr", "4a", 0, 0, 0], ["O", "4e", 0, 0.25, 0.0098], ["O", "8g", 0.25, 0.5049, 0.25]], "relaxed_in": "r²SCAN", "before_relaxation": {"source": "a calculated one from the Open Quantum Materials Database", "space_group": "Pnma", "cell": {"a": 5.972, "b": 8.445, "c": 5.973}, "sites": [["Ba", "4c", 0.0015, 0.25, 0.5002], ["Zr", "4a", 0, 0, 0], ["O", "4c", 0.4997, 0.25, 0.4774], ["O", "8d", 0.2423, 0.5113, 0.2578]]}}, "values": {"formation_energy_eV_per_atom": -3.596, "energy_above_hull_meV_per_atom": 0, "cohesive_energy_eV_per_atom": 6.85, "band_gap_eV": 3.74, "gap_is_direct": true, "least_direct_gap_eV": 3.74, "density_g_per_cm3": 6.18, "volume_Å3_per_atom": 14.87, "magnetic_order": "none", "dimensions_of_bonding": 3, "is_polar": false, "nearest_neighbours_Å": {"Zr–O": 2.1, "Ba–O": 2.92}, "neighbours": {"Ba": "12 O at 2.92 to 3.03 Å [BaO₁₂ cuboctahedron]", "Zr": "6 O at 2.10 Å [ZrO₆ octahedron]", "O1": "2 Zr at 2.10 Å (177° apart) and 4 Ba (1 at 2.92, 2 at 2.97 and 1 at 3.03 Å)", "O2": "2 Zr at 2.10 Å (178° apart) and 4 Ba (2 at 2.94 and 2 at 3.00 Å)"}, "shortest_distances_of_other_pairs_Å": {"Ba–Zr": 3.64}, "lowest_mixture_of_other_formulas": [{"formula": "Ba4Zr3O10", "space_group": "I4/mmm", "share_of_atoms": 0.85, "formation_energy_eV_per_atom": -3.509, "structure_is_from": "Alexandria"}, {"formula": "ZrO2", "space_group": "P2_1/c", "share_of_atoms": 0.15, "formation_energy_eV_per_atom": -3.742, "structure_is_from": "the Materials Project"}], "energy_above_that_mixture_meV_per_atom": -52}, "measured": ["Measured at an unlisted temperature, in space group Pm-3m: a = 4.191 Å (Levin et al., Journal of Solid State Chemistry 175, 170, 2003; COD 1532743). The relaxed volume is 1.0% larger. The relaxed crystal is less symmetric than the measured one: its atoms are displaced by up to 0.06 Å. The measured crystal has half as many atoms in its primitive cell.", "The measured enthalpy of formation is −3.689 eV per atom, at room temperature, for the crystal whose published structure has space group Pm-3m (quoted by Friedrich et al., arXiv:1811.08952, 2018).", "The measured optical gap is 4.76 eV, assuming an indirect gap, at an unstated temperature, from a Tauc plot of transmission, on a single crystal, for the crystal whose published structure has space group Pm-3m (Xin et al., CrystEngComm, 2019).", "The measured isotropic shear modulus is 97.2 GPa, at 298 K, on a 96% dense polycrystal, for the crystal whose published structure has space group Pm-3m (Goretta et al., Physica C: Superconductivity, 1998).", "The measured isotropic Young's modulus is 240.5 GPa, at 298 K, on a 96% dense polycrystal, for the crystal whose published structure has space group Pm-3m (Goretta et al., Physica C: Superconductivity, 1998).", "The measured isotropic Poisson's ratio is 0.237, at 298 K, on a 96% dense polycrystal, for the crystal whose published structure has space group Pm-3m (Goretta et al., Physica C: Superconductivity, 1998).", "The measured Debye temperature is 544 K, by ultrasonic pulse echo, for the crystal whose published structure has space group Pm-3m (quoted by Knight, Journal of Materials Science, 2020).", "The measured melting point is 2923 K, for the crystal whose published structure has space group Pm-3m (assessed by Kracek, U.S. Geological Survey Bulletin 1144-D, 1963).", "The measured heat capacity is 21.4 J/(K·mol of atoms), at 298 K, by adiabatic calorimetry, for the crystal whose published structure has space group Pm-3m (Ahrens and Maier, Thermochimica Acta, 2006).", "The measured standard entropy is 25.1 J/(K·mol of atoms), at 298 K, by adiabatic calorimetry, for the crystal whose published structure has space group Pm-3m (Ahrens and Maier, Thermochimica Acta, 2006).", "The measured mean linear thermal expansion is 7.13 × 10⁻⁶/K, from 295 to 1,150 K, by x-ray diffraction, on a powder, for the crystal whose published structure has space group Pm-3m (Jacob and Waseda, Metallurgical and Materials Transactions B, 1995).", "The measured thermal conductivity of the lattice is 7.5 W/(m K), at 300 K, by the flash method, on a single crystal, for the crystal whose published structure has space group Pm-3m (Tachibana et al., Applied Physics Express, 2024).", "The measured highest infrared-active phonon that isn't an LO mode is 516 cm⁻¹, at room temperature, by infrared reflectivity, on a single crystal, for the crystal whose published structure has space group Pm-3m (Gim et al., arXiv:2206.14042, 2022).", "The measured static permittivity is 36, by dielectric measurements, on a polycrystal, for the crystal whose published structure has space group Pm-3m (Levin et al., Journal of Solid State Chemistry, 2003).", "The measured isotropic chemical shift of its O atoms is 376 ppm, relative to liquid water, for the crystal whose published structure has space group Pm-3m (quoted by de Wijs et al., arXiv:1609.03770, 2016).", "A measured enthalpy of formation is usually for about 298 K, and from the elements in their standard states. It includes zero-point motion and the heat that the compound and its elements take up from 0 K, which a calculated formation energy leaves out.", "Measured on BaZrO3 (Pm-3m): band gap 5.02 eV (powder, diffuse reflectance).", "Measured on BaZrO3 (cubic perovskite, Pm-3m): band gap 5.3 eV.", "Measured on BaZrO3 (cubic, Pm-3m): density 6.26 g/cm³ (theoretical density).", "Measured on BaZrO3 (perovskite type, Pm-3m): density 6.232 g/cm³ (X-ray cell volume).", "Measured on BaZrO3 (cubic perovskite, Pm-3m): formation enthalpy -1779 kJ/mol, or -3.688 eV/atom (powder, 298.15 K, bomb calorimetry).", "Measured on BaZrO3 (cubic, Pm-3m): formation enthalpy -1769 kJ/mol, or -3.6669 eV/atom (298 K).", "Measured on BaZrO3 (Pm-3m): formation enthalpy -423.2 kcal/mol (298 K).", "Measured on BaZrO3 (cubic perovskite, Pm-3m): smallest direct gap 5.3 eV (Γ-Γ).", "Measured on BaZrO3 (cubic perovskite, Pm-3m): smallest direct gap 5.3 eV (Gamma-Gamma).", "Measured on BaZrO3 (cubic perovskite, Pm-3m): smallest direct gap 4.86 eV (UV-visible transmittance).", "Measured on BaZrO3 (Pm-3m): volume 14.73 Å³/atom (diffraction)."], "notes_on_the_results": {"notes": ["The crystal's relaxation began in space group Pnma with 20 atoms in the primitive cell, and ended within 0.03 Å of the higher symmetry of space group Imma.", "Through its 12 O, Ba shares faces with 6 Ba and 8 Zr, and corners with 12 Ba. Through its 6 O, Zr shares faces with 8 Ba, and corners with 6 Zr (Zr–O–Zr 177 to 178°).", "Another structure of this formula, one from the Materials Project in space group I4/mcm, is level with the crystal, and has nearly the same volume.", "No moments survive from a start with parallel spins.", "The band gap is direct, at Γ."]}, "run_times": {"relaxation_and_ground_state": ["The learned potential PET-MAD, first guess at the structure, which DFT may not use (20 atoms): 21 s on 4 vCPUs (AMD EPYC).", "r²SCAN single point, 2 runs (spin-polarised): 10 s (10 atoms, 4×4×4 k-mesh) and 16 s (20 atoms, 36 k-points) on 4 vCPUs (AMD EPYC).", "r²SCAN relaxation, 3 runs: from 8 s (10 atoms, 300 k-points, 2 steps) to 12 s (20 atoms, 150 k-points, 2 steps) on 16 vCPUs (AMD EPYC), summing to 31 s.", "r²SCAN relaxation (10 atoms, 4×4×4 k-mesh, 2 steps): 7 s on 4 vCPUs (AMD EPYC).", "r²SCAN single point with band energies, 2 runs (10 atoms, 4×4×4 k-mesh): 7 s (bands at 4 k-points) and 11 s (bands at 92 k-points) on 4 vCPUs (AMD EPYC).", "Together these used 13 vCPU-minutes."]}}